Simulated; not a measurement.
{"formula": "Ti2ReZn", "space_group": "P4/mmm", "property": "relaxed structure and formation energy", "method": {"name": "r²SCAN", "program": "our DFT code", "known_error": "On alloys and other crystals with few anions or none in our tests, it missed measured formation enthalpies by 0.05 eV per atom and volumes by 1.5% on average. Its competing phases and elements may have used any of our builds. Put on one zero, their energies agreed within 0.13 meV per atom in nine of ten, but about one magnetic run in fifty ended in another state."}, "notes": ["A learned potential took the relaxation's first steps, and DFT finished it. No distortion of lower symmetry was looked for, except any that an order of spins or orbitals brings, so the crystal may be unstable against one.", "The values with spin–orbit coupling rest on a further run, with no atom moved. All the others leave it out. In our tests on six compounds, our DFT code and VASP differed by 0.01 eV per atom on average in the coupling's effect on the formation energy.", "The hull is built from a list of measured and predicted phases of these elements, in the same method. Most of those were relaxed by a learned potential and then loosely by DFT, which in a few left the potential's cell as it was.", "In our tests the cohesive energies of 22 transition metals missed by 0.4 eV per atom on average, and a compound carries its elements' errors in proportion.", "The states at the Fermi level are averaged over about 0.1 eV.", "The formation energy is relative to ω-Ti (lower in r²SCAN than its usual form), hcp Re and hcp Zn."], "caution": "Some of these results are doubtful; see the notes after them.", "structure": {"cell": {"a": 3.166, "c": 6.078}, "sites": [["Ti", "2g", 0, 0, 0.2394], ["Re", "1c", 0.5, 0.5, 0], ["Zn", "1d", 0.5, 0.5, 0.5]], "relaxed_in": "r²SCAN", "before_relaxation": {"source": "a calculated one from the Open Quantum Materials Database", "space_group": "P4/mmm", "cell": {"a": 3.168, "c": 6.111}, "sites": [["Ti", "2g", 0, 0, 0.2377], ["Re", "1c", 0.5, 0.5, 0], ["Zn", "1d", 0.5, 0.5, 0.5]]}}, "values": {"formation_energy_eV_per_atom": -0.413, "energy_above_hull_meV_per_atom": 0, "cohesive_energy_eV_per_atom": 5.01, "band_gap_eV": 0.0, "states_at_fermi_level_per_eV_per_atom": 0.62, "unenhanced_sommerfeld_coefficient_mJ_per_K2_per_mol_of_atoms": 1.46, "density_g_per_cm3": 9.47, "volume_Å3_per_atom": 15.23, "magnetic_order": "none", "formation_energy_with_spin_orbit_eV_per_atom": -0.398, "band_gap_with_spin_orbit_eV": 0.0, "states_at_fermi_level_with_spin_orbit_per_eV_per_atom": 0.65, "dimensions_of_bonding": 3, "is_polar": false, "nearest_neighbours_Å": {"Ti–Re": 2.67, "Ti–Zn": 2.74}, "neighbours": {"Ti": "4 Re at 2.67 Å, 4 Zn at 2.74 Å and 6 Ti (1 at 2.91 and 5 at 3.17 Å)", "Re": "8 Ti at 2.67 Å, 2 Zn at 3.04 Å and 4 Re at 3.17 Å", "Zn": "8 Ti at 2.74 Å, 2 Re at 3.04 Å and 4 Zn at 3.17 Å"}, "lowest_mixture_of_other_formulas": [{"formula": "Ti3Re2Zn", "space_group": "P4/mmm", "share_of_atoms": 0.6, "formation_energy_eV_per_atom": -0.421, "structure_is_from": "Alexandria"}, {"formula": "Ti4ReZn3", "space_group": "P4/mmm", "share_of_atoms": 0.4, "formation_energy_eV_per_atom": -0.327, "structure_is_from": "Alexandria"}], "energy_above_that_mixture_meV_per_atom": -30}, "notes_on_the_results": {"notes": ["Learned potentials relaxed some other structures of this formula and put them higher, and DFT didn't calculate them, so one may still be lower. The nearest is in space group Fm-3m, and is estimated to lie about 45 meV per atom higher.", "The relaxed crystal is itself among the listed phases, one from OQMD.", "No lower state came from starting with parallel or opposed spins."]}, "run_times": {"relaxation_and_ground_state": ["The learned potential PET-MAD, first guess at the structure, which DFT may not use (4 atoms): 13 s on 4 vCPUs (AMD EPYC).", "Our DFT code, r²SCAN single point, 10 runs: from 6 s (4 atoms, 512 k-points, light settings) to 22 s (8 atoms, 256 k-points, spin-polarised, light settings) on 4 vCPUs (Intel Xeon), summing to 2.0 min.", "Our DFT code, r²SCAN relaxation (4 atoms, 576 k-points, 5 steps): 10 s on 4 vCPUs (Intel Xeon).", "Our DFT code, r²SCAN relaxation (4 atoms, 3,388 k-points, 6 steps): 17 s on 16 vCPUs (Intel Xeon).", "Our DFT code, r²SCAN single point with band energies (4 atoms, 810 k-points, bands at 325 k-points): 11 s on 4 vCPUs (Intel Xeon).", "Our DFT code, r²SCAN single point with density of states (4 atoms, 2,250 k-points): 15 s on 4 vCPUs (Intel Xeon).", "Our DFT code, r²SCAN+SOC single point with density of states (4 atoms, 2,250 k-points): 18 s on 16 vCPUs (Intel Xeon).", "Together these used 20 vCPU-minutes."]}}